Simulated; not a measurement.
{"formula": "Hf4TaZn3", "space_group": "P4/mmm", "property": "magnetic moments under pressure", "method": {"name": "r²SCAN, from cells of slightly less and more volume with the shape and atoms relaxed, at 0 K", "program": "dft", "known_error": "In our tests of r²SCAN on three strongly magnetic metals, the net moment's fall with pressure was within 12% of the measured one in two of them, but three times too small in YFe₂, and in 29 crystals whose d ln m/d ln V was 1 or more, another meta-GGA found no magnetic order in half, and typically differed by a factor of two in the rest."}, "notes": ["The values leave out spin–orbit coupling."], "caution": "The crystal's structure or ground state is in some doubt; see the notes after the results.", "values": {"log_moment_slope_with_log_volume": 5.34, "hydrostatic_bulk_modulus_GPa": 128}, "structure": {"cell": {"a": 3.278, "c": 13.692}, "sites": [["Hf", "2g", 0, 0, 0.134], ["Hf", "2g", 0, 0, 0.3789], ["Ta", "1c", 0.5, 0.5, 0], ["Zn", "1d", 0.5, 0.5, 0.5], ["Zn", "2h", 0.5, 0.5, 0.2583]], "relaxed_in": "r²SCAN", "starting_structure": "a calculated one from the Alexandria database"}, "ground_state": {"method": "r²SCAN", "program": "dft", "energy_above_hull_meV_per_atom": 47, "magnetic_order": "antiferromagnetic"}, "notes_on_the_results": {"notes": ["With 2% less and more volume (steps of 0.02 in ln V), and the shape and atoms relaxed, in the same magnetic order, the pressure changes by +2.67 and −2.46 GPa, which is a bulk modulus of 128 GPa. Each 1% of volume changes a by 0.31% and c by 0.37%.", "The integral of the spin density's size, which is 0.06 μB per atom, changes by −10.71% when squeezed and by +10.67% when stretched, so d ln m/d ln V is 5.34.", "The remaining notes are on the crystal's structure and ground state.", "Only some starts reach its moments, and DFT often gives such a metal moments that the real one lacks, so this one's may not be real."]}, "run_times": {"this_property": ["r²SCAN relaxation in a fixed cell, 7 runs (16 atoms, 324 k-points, spin-polarised): from 27 s (1 step) to 69 s (3 steps) on 16 vCPUs, summing to 6.3 min."]}}